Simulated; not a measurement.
{"formula": "ZnBeSe2", "space_group": "Cm", "property": "Seebeck coefficient against doping and temperature", "of": {"carriers": "holes"}, "method": {"name": "Boltzmann equation at a constant relaxation time, on r²SCAN's bands with spin–orbit coupling", "program": "The DFT code and BoltzTraP2 26.3.1", "known_error": "In our only tests with gaps over 1 eV in r²SCAN, on three oxides and TiCoSb, whose gaps reach 2.2 eV, it fell short of all 14 measured coefficients, typically by a third."}, "notes": ["BoltzTraP2 interpolated the bands from 539 k-points that symmetry leaves distinct, and misses further points near the edges by about 1 meV.", "Each mass is that of one parabolic band with as many holes and the same conductivity or Seebeck coefficient.", "The values without an axis are for grains of all orientations side by side. In so low a symmetry the axes are the conductivity's principal ones, which are found anew at each doping and temperature.", "While one sign of carrier conducts, the coefficient depends on how the relaxation time changes with energy, and not on its length. The second set of values has scattering in proportion to the density of states, which in doped crystals missed measurements by more, nearly always falling short, and sometimes had the wrong sign.", "Doping only moves the Fermi level in the static crystal's bands, which is crude at 10²¹ per cm³. Phonon drag and polarons are left out, and whether the crystal can be so doped or so heated isn't calculated.", "The remaining notes are on the crystal's structure and ground state.", "The gap in r²SCAN is typically 20 to 30% too narrow, by our tests."], "caution": "Some of these results are doubtful; see the notes after them.", "values": {"net_doping_per_cm3": [1e+18, 1e+19, 1e+20, 1e+21], "seebeck_coefficient_microvolt_per_K": {"300 K": [436, 248, 112, 46], "600 K": [571, 376, 204, 87], "900 K": [654, 456, 270, 122]}, "seebeck_coefficient_with_scattering_by_density_of_states_microvolt_per_K": {"300 K": [351, 166, 42, 14], "600 K": [467, 273, 108, 31], "900 K": [543, 346, 166, 52]}, "seebeck_coefficient_by_axis_microvolt_per_K": {"best conducting": {"300 K": [428, 239, 98, 45], "600 K": [554, 359, 188, 86], "900 K": [638, 441, 256, 120]}, "second": {"300 K": [447, 260, 123, 43], "600 K": [583, 387, 210, 81], "900 K": [656, 458, 269, 112]}, "third": {"300 K": [452, 270, 152, 52], "600 K": [620, 425, 247, 100], "900 K": [697, 500, 308, 140]}}, "conductivity_over_relaxation_time_1e18_per_ohm_m_s": {"300 K": [0.053, 0.51, 4.2, 32], "600 K": [0.042, 0.42, 3.9, 31], "900 K": [0.037, 0.37, 3.5, 30]}, "conductivity_over_relaxation_time_by_axis_1e18_per_ohm_m_s": {"best conducting": {"300 K": [0.1, 0.98, 7.3, 46], "600 K": [0.074, 0.73, 6.3, 45], "900 K": [0.059, 0.59, 5.5, 43]}, "second": {"300 K": [0.04, 0.39, 3.5, 29], "600 K": [0.035, 0.35, 3.4, 28], "900 K": [0.032, 0.32, 3.1, 26]}, "third": {"300 K": [0.017, 0.16, 1.7, 22], "600 K": [0.018, 0.18, 1.9, 22], "900 K": [0.02, 0.2, 2.0, 21]}}, "fermi_level_below_the_valence_band_top_eV": {"300 K": [-0.06, 0.0, 0.1, 0.31], "600 K": [-0.2, -0.08, 0.06, 0.29], "900 K": [-0.37, -0.19, 0.01, 0.27]}, "conductivity_mass_in_electron_masses": {"300 K": [0.53, 0.55, 0.67, 0.87], "600 K": [0.66, 0.67, 0.73, 0.9], "900 K": [0.76, 0.77, 0.8, 0.94]}, "seebeck_mass_in_electron_masses": {"300 K": [0.64, 0.67, 0.89, 1.5], "600 K": [0.92, 0.93, 1.1, 1.5], "900 K": [1.2, 1.2, 1.2, 1.5]}, "highest_power_factor_over_relaxation_time_1e10_W_per_m_K2_s": {"300 K": 6.9, "600 K": 24, "900 K": 45}, "doping_at_that_power_factor_per_cm3": {"300 K": 1e+21, "600 K": 9e+20, "900 K": 1e+21}, "seebeck_coefficient_at_that_power_factor_microvolt_per_K": {"300 K": 47, "600 K": 94, "900 K": 122}, "with_a_coefficient_of_at_least_100_microvolt_per_K": {"highest_power_factor_over_relaxation_time_1e10_W_per_m_K2_s": {"300 K": 5.7, "600 K": 24}, "doping_at_that_power_factor_per_cm3": {"300 K": 1e+20, "600 K": 7e+20}, "seebeck_coefficient_at_that_power_factor_microvolt_per_K": {"300 K": 100, "600 K": 100}}, "gap_of_these_bands_eV": 2.92}, "structure": {"cell": {"a": 12.651, "b": 3.815, "c": 6.663, "beta": 99.62}, "sites": [["Zn", "2a", 0, 0, 0], ["Zn", "2a", 0.244, 0, 0.7361], ["Be", "2a", 0.4933, 0, 0.4861], ["Be", "2a", 0.7489, 0, 0.2486], ["Se", "2a", 0.1955, 0, 0.0757], ["Se", "2a", 0.4391, 0, 0.7872], ["Se", "2a", 0.6731, 0, 0.5305], ["Se", "2a", 0.9292, 0, 0.3205]], "relaxed_in": "r²SCAN", "starting_structure": "a calculated one from the Alexandria database"}, "ground_state": {"method": "r²SCAN", "program": "dft", "energy_above_hull_meV_per_atom": 19, "magnetic_order": "none"}, "notes_on_the_results": {"notes": ["The bands have a gap of 2.92 eV, against a gap of 3.01 eV without spin–orbit coupling.", "Within 0.3 eV of their top, the valence bands have maxima at Γ (one valley) and at Γ (one valley, 0.12 eV lower).", "The highest power factor is sought among the dopings of 10¹⁷ to 10²¹ per cm³ that give the coefficient the carriers' own sign, and leave the Fermi level within 0.5 eV of the gap. At 900 K it is still rising at one of those limits. At 300 and 600 K its coefficient is under 100 μV/K in size, so the carriers' own conduction of heat would leave a poor thermoelectric."]}, "run_times": {"this_property": ["r²SCAN+SOC single point with band energies, 4 runs (8 atoms, 72 k-points): from 5 s (bands at 9 k-points) to 26 s (bands at 232 k-points) on 16 vCPUs (AMD EPYC), summing to 66 s.", "BoltzTraP2, band interpolation and Boltzmann transport (8 atoms, 18 bands, 539 irreducible k-points): 38 s on 4 vCPUs (Intel Xeon).", "BoltzTraP2, band interpolation and search for valleys (8 atoms, 18 bands, 539 irreducible k-points): 27 s on 4 vCPUs (Intel Xeon).", "Together these used 22 vCPU-minutes."]}}